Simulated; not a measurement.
{"formula": "Sr3Ta4O12", "space_group": "Im-3", "property": "optical response and colour of a metal", "method": {"name": "r²SCAN", "program": "dft", "known_error": "In our tests on 21 metals, its reflectance near 633 nm missed the measured one by 4 percentage points in the median, but by 19 to 28 in copper, TiN and AuAl₂, and in an earlier test by 38 in VN."}, "notes": ["The spectrum is that of independent particles, without local fields or spin–orbit coupling. The free electrons' damping isn't calculated, but taken as 0.1 eV. The transitions between bands are smeared by 0.1 eV, and their lifetimes, which would smooth peaks and dips, are left out.", "A reflectance is a flat surface's at normal incidence, and the colour is that of its mirror reflection in daylight. They and ε are means over polarisations. The film is free-standing and has that mean ε, and the sunlight is AM1.5G. The sphere is far smaller than the wavelength, and a value for a range is a mean over photon energy. The dip is the lowest clear local minimum from 390 to 750 nm, and its place is only rough.", "The lowest plasmon is taken as the first energy at which ε₁ rises through zero with an ε₂ under 2, or under 5 if that zero is sharp. The strongest peak of energy loss can lie far higher."], "values": {"unscreened_plasma_energy_of_free_electrons_eV": 3.8, "lowest_plasmon_eV": 1.94, "interband_onset_eV": null, "width_of_clear_window_above_plasmon_eV": 2.94, "reflectance_percent": {"450 nm": 5, "550 nm": 0, "633 nm": 23, "650 nm": 45}, "permittivity_at_633_nm": {"ε1": 0.07, "ε2": 0.23}, "dip_in_reflectance": {"wavelength_nm": 570, "reflectance_percent": 0}, "interband_ε2": {"0.5 eV": 5.6, "0.75 eV": 1.5, "1 eV": 0.46, "1.25 eV": 0.18, "1.5 eV": 0.09, "2 eV": 0.03, "3 eV": 0.14, "5 eV": 1.7}, "colour_CIELAB": {"L*": 22, "a*": 49, "b*": -7, "C*": 50}, "sunlight_absorbed_by_an_opaque_piece_percent": 47, "daylight_through_a_10_nm_film_percent": 98, "absorption_of_a_small_sphere_in_water_um2_per_um3": {"400 to 700 nm": 2.5, "700 to 1350 nm": 48}, "mean_interband_ε2_from_800_to_2500_nm": 1.1}, "structure": {"cell": {"a": 7.988}, "sites": [["Sr", "6b", 0, 0.5, 0.5], ["Ta", "8c", 0.25, 0.25, 0.25], ["O", "24g", 0, 0.2496, 0.2619]], "relaxed_in": "r²SCAN", "starting_structure": "a calculated one from the Alexandria database"}, "ground_state": {"method": "r²SCAN", "program": "dft", "energy_above_hull_meV_per_atom": 26, "magnetic_order": "none"}, "notes_on_the_results": {"notes": ["The DFT code found the electrons' ground state again for the spectrum, with its own PAW datasets, at the structure that an earlier build had relaxed. The spectrum's ε₁ includes, at each photon energy, the part from the empty bands above those that are summed, and from the atoms' cores where their datasets allow that.", "With the transitions between bands, the lowest plasmon lies at 1.94 eV, where the mean ε₁ rises through zero and ε₂, with the free electrons' part, is 0.23.", "Up to 8 eV, the mean ε₂ of the transitions between bands has local peaks of 0.18 at 2.8 eV and 5.9 at 6.7 eV. It is already over 1 at 0.3 eV, the lowest energy that is looked at, so no onset is given. But it falls under 1 higher up. Counting only energies below 5 eV, it stays there longest from 0.84 eV, and that stretch ends at 4.88 eV. It stays under 1 from the plasmon up to 4.88 eV, which is a clear window of 2.94 eV.", "Between 0.5 and 5 eV, a small sphere of it in water absorbs with its most prominent peak at 1.46 eV, where its cross-section for each volume is 280 μm² per μm³ and ε is −3.5 + 0.56i. The sphere's plasmon needs ε₁ near −3.5 and a small ε₂."]}, "run_times": {"this_property": ["r²SCAN single point with independent-particle optics (19 atoms, 256 k-points, 117 empty bands, k·p interpolation between the k-points): 42 s on 16 vCPUs (Intel Xeon)."]}}